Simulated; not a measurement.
{"reaction": "AlCl2(NEtMe) → AlCl2(NHMe) + C2H4", "what": "Loss of an alkene from NEtMe in dichloro(ethylmethylamido)aluminium, in the gas", "ligands": {"NEtMe": "ethylmethylamido", "NHMe": "methylamido"}, "about": "Each species is calculated as one uncharged molecule in vacuum, in its lowest form found, whatever its form in a real solid, liquid or vapour. Molecules are chosen to fill series, and some have never been made.", "series": ["Loss of an alkene from NEtMe in MCl2(NEtMe), in the gas", "Loss of an alkene from X in AlCl2X, in the gas", "Loss of an alkene from NEtMe in Al(NEtMe)Z2, in the gas"], "method": {"program": "The DFT code, in Gaussian basis sets, with all electrons and scalar relativity (X2C).", "structures": "Shapes, conformers and spins were searched with the learned potential OrbMol-v2. The lowest few of each spin were then relaxed in PBE0-D3(BJ), which also gave the harmonic vibrations. That used x2c-TZVPPall on C and H, and the energies' basis on other atoms.", "energies": "Single points on those structures, each with a search for lower electronic states, in x2c-TZVPPall (quadruple zeta from K on) with added diffuse functions, and with no counterpoise correction. Open shells are unrestricted, and so is a singlet where that lowers it. Each species has the spin that is lowest in ωB97M-V, which is the main method. ωB97M(2) is a double hybrid.", "CCSD(T)": "On restricted Hartree–Fock orbitals, in x2c-TZVPPall, plus MP2's change on going to x2c-QZVPPall with added diffuse functions. Hf to Hg instead have cc-pwCVTZ-PP and cc-pwCVQZ-PP, with core potentials. The valence is correlated, with any shells just under it, and the rest is frozen. It isn't extrapolated to a complete basis.", "thermal_terms": "An ideal gas at 1 bar, of rigid rotors with PBE0-D3(BJ)'s unscaled harmonic vibrations. The entropy of modes under about 100 cm⁻¹ is damped by Grimme's formula. Only one conformer counts, so entropies and free energies of floppy molecules are rough. All the methods share these terms, and the spin–orbit shift.", "charges_and_bond_orders": "Intrinsic charges and spin populations come from the DFT code's own form of intrinsic atomic orbitals, and bond orders are Wiberg–Mayer indices in similar orbitals.", "spin_orbit_coupling": "Only degenerate radicals' first-order lowering is counted, from their PBE0 orbitals, or for a free atom from the DFT code's built-in PBE atom."}, "check_against_measurements": "This kind of step is unchecked, as the check had no such case. On 16 measured enthalpies of reductive elimination (of H2, CH4, SiH4 or a halogen, mostly from groups 13 and 14), ωB97M-V is off by a mean of 11 kJ/mol (3.7%), and passes the marks that were set beforehand.", "check_of_the_search": "Of 139 random reactions that were searched again, with 2.5 times the effort and other random starts, 0 of 263 species and 2 of 32 saddles came out over 4 kJ/mol lower. The largest fall in a barrier was 41 kJ/mol (13%). The reaction enthalpies moved by a mean of 0.1 kJ/mol (0.04%). That leaves out 1 whose repeat hadn't ended.", "products_less_reactants": {"enthalpy_at_298_K_kJ_per_mol": {"ωB97M-V": 76.1, "PBE0-D3(BJ)": 90.3, "r²SCAN-D4": 80.9, "ωB97M(2)": 78.9, "CCSD(T)": 73.3}, "agreement": "The 5 values agree on its sign. They span 17 kJ/mol, or 22% of ωB97M-V's.", "its_parts_kJ_per_mol": {"ωB97M-V electronic energy": 86.7, "spin–orbit shift": 0.0, "PBE0-D3(BJ) zero-point energy": -14.0, "heating to 298 K": 3.4}, "PBE0-D3(BJ)_entropy_at_298_K_J_per_mol_K": 163, "ωB97M-V_Gibbs_energy_at_1_bar_kJ_per_mol": {"298 K": 28, "500 K": -7, "700 K": -41}, "D3(BJ)_dispersion's_part_of_PBE0's_value_kJ_per_mol": 11.8}, "barrier": {"path": "One step, in the reactant's spin, in which a hydrogen moves from the alkyl group's second carbon to the ligand's donor atom, whose bond to that group breaks. No other mechanism was searched, and one may be faster.", "search": "It's the lowest found in 24 tries with the learned potential OrbMol-v2, refined in PBE0-D3(BJ). Only the potential's own saddle, which lies close by, was followed downhill to both sides.", "check_against_measurements": "This kind of step is unchecked, as the check had no such case. A check on 9 measured activation energies (of β-hydride elimination from alkyls of B, Al and Ga, and of the decay of SiH4, Si2H6 and GeH4) missed its marks, as only 5 gave a saddle in PBE0. With ωB97M-V added for such saddles, 9 of the same cases give one, and ωB97M-V is off by a mean of 10 kJ/mol (6.3%), and most on Si2H6, whose saddle lies under its products. Its changes between like molecules are 83% off, and too few are clear for a verdict.", "from_the_separate_reactants_to_the_saddle_without_tunnelling": {"enthalpy_at_298_K_kJ_per_mol": {"ωB97M-V": 312.1, "PBE0-D3(BJ)": 298.9, "r²SCAN-D4": 292.5, "ωB97M(2)": 315.1, "CCSD(T)": 313.7}, "agreement": "The 5 values agree on its sign. They span 23 kJ/mol, or 7% of ωB97M-V's.", "its_parts_kJ_per_mol": {"ωB97M-V electronic energy": 332.6, "spin–orbit shift": 0.0, "PBE0-D3(BJ) zero-point energy": -20.0, "heating to 298 K": -0.5}, "PBE0-D3(BJ)_entropy_at_298_K_J_per_mol_K": -4, "ωB97M-V_Gibbs_energy_at_1_bar_kJ_per_mol": {"298 K": 313, "500 K": 314, "700 K": 314}, "D3(BJ)_dispersion's_part_of_PBE0's_value_kJ_per_mol": -3.0}, "saddle_in_PBE0-D3(BJ)": {"imaginary_wavenumber_cm⁻¹": 1345, "breaking": [{"bond": "C–H", "length_Å": 1.639, "order": 0.33}, {"bond": "N–C", "length_Å": 1.537, "order": 0.88}], "forming": [{"bond": "N–H", "length_Å": 1.183, "order": 0.52}], "moving_hydrogen's_intrinsic_charge_e": 0.28, "centre's_intrinsic_charge_e": 1.08, "atoms_Å": "Al 0.000 0.000 0.000; Cl -2.081 -0.095 -0.107; Cl 0.950 1.642 0.839; C 2.972 -1.674 0.229; C 1.521 -1.921 0.322; N 1.025 -1.203 -0.943; C 0.477 -2.107 -1.958; H 2.193 -1.098 -1.094; H 3.621 -2.491 0.532; H 3.287 -0.727 0.669; H 0.948 -1.466 1.202; H 1.210 -2.966 0.303; H -0.445 -2.579 -1.618; H 1.220 -2.879 -2.175; H 0.268 -1.551 -2.871"}}, "rates": {"method": "Transition-state theory for this one path, with no tunnelling or recrossing. It's capped where the step or its reverse would outrun the collisions of hard spheres 5 Å across. It's the forward rate alone, in the high-pressure limit, so a small molecule at a reactor's pressure can be far slower, and a surface far faster. The rates aren't checked against measurements, and an error of 10 kJ/mol changes one 8-fold at 300 °C. The methods share their entropies, whose error can be tenfold too, and isn't in the spread.", "200 °C": {"log10_of_the_rate_per_s": {"ωB97M-V": -21.7, "PBE0-D3(BJ)": -20.2, "r²SCAN-D4": -19.5, "ωB97M(2)": -22.0, "CCSD(T)": -21.8}, "spread_across_methods_in_powers_of_ten": 2.5, "in_ωB97M-V": {"set_by": "the saddle", "ΔH_kJ_per_mol": 312, "log10_of_the_prefactor_of_exp(−ΔH/RT)_per_s": 12.8}}, "300 °C": {"log10_of_the_rate_per_s": {"ωB97M-V": -15.6, "PBE0-D3(BJ)": -14.4, "r²SCAN-D4": -13.8, "ωB97M(2)": -15.8, "CCSD(T)": -15.7}, "spread_across_methods_in_powers_of_ten": 2.1, "in_ωB97M-V": {"set_by": "the saddle", "ΔH_kJ_per_mol": 312, "log10_of_the_prefactor_of_exp(−ΔH/RT)_per_s": 12.9}}, "400 °C": {"log10_of_the_rate_per_s": {"ωB97M-V": -11.2, "PBE0-D3(BJ)": -10.2, "r²SCAN-D4": -9.7, "ωB97M(2)": -11.5, "CCSD(T)": -11.4}, "spread_across_methods_in_powers_of_ten": 1.8, "in_ωB97M-V": {"set_by": "the saddle", "ΔH_kJ_per_mol": 312, "log10_of_the_prefactor_of_exp(−ΔH/RT)_per_s": 13.0}}}, "species": [{"species": "AlCl2(NEtMe)", "name": "dichloro(ethylmethylamido)aluminium", "formula": "C3H8AlCl2N", "spin": "singlet", "starts_relaxed": {"by the learned potential": 32, "by DFT, until clearly higher": 1}, "in_PBE0-D3(BJ)": {"bonds_to_the_centre": [{"ligand": "Cl", "count": 2, "distances_Å": {"Al–Cl": 2.085}, "bond_order": 0.94, "relaxed_force_constant_N_per_m": 265, "ligand's_intrinsic_charge_e": -0.37}, {"ligand": "NEtMe", "count": 1, "distances_Å": {"Al–N": 1.752}, "bond_order": 0.91, "relaxed_force_constant_N_per_m": 421, "ligand's_intrinsic_charge_e": -0.35}], "angles_degrees": {"Cl–Al–Cl": [119], "Cl–Al–N": [120]}, "centre's_charge_e": {"intrinsic": 1.08, "Bader": 2.4}, "dipole_moment_D": 2.38, "highest_filled_level_eV": -6.84, "orbital_gap_eV": 6.0, "zero_point_energy_kJ_per_mol": 300.5, "entropy_at_298_K_J_per_mol_K": 417, "strongest_harmonic_infrared_bands_[cm⁻¹,km/mol]": [[610, 177], [699, 56], [1051, 106], [1217, 84], [3000, 128]], "atoms_Å": "Al 0.000 0.000 0.000; Cl -1.113 1.007 -1.447; Cl 0.095 0.775 1.933; C 3.128 -2.164 0.328; C 1.629 -2.226 0.569; N 0.841 -1.484 -0.399; C 0.817 -2.075 -1.720; H 3.402 -2.584 -0.641; H 3.660 -2.730 1.095; H 3.479 -1.130 0.362; H 1.413 -1.839 1.568; H 1.300 -3.275 0.566; H 0.459 -3.112 -1.676; H 1.806 -2.085 -2.190; H 0.148 -1.519 -2.378"}}, {"species": "AlCl2(NHMe)", "name": "dichloro(methylamido)aluminium", "formula": "CH4AlCl2N", "spin": "singlet", "starts_relaxed": {"by the learned potential": 24, "by DFT, until clearly higher": 1}, "in_PBE0-D3(BJ)": {"bonds_to_the_centre": [{"ligand": "Cl", "count": 2, "distances_Å": {"Al–Cl": 2.082}, "bond_order": 0.94, "relaxed_force_constant_N_per_m": 268, "ligand's_intrinsic_charge_e": -0.37}, {"ligand": "NHMe", "count": 1, "distances_Å": {"Al–N": 1.747}, "bond_order": 0.93, "relaxed_force_constant_N_per_m": 428, "ligand's_intrinsic_charge_e": -0.37}], "angles_degrees": {"Cl–Al–Cl": [120], "Cl–Al–N": [120]}, "centre's_charge_e": {"intrinsic": 1.1, "Bader": 2.41}, "dipole_moment_D": 2.34, "highest_filled_level_eV": -7.31, "orbital_gap_eV": 6.4, "zero_point_energy_kJ_per_mol": 152.3, "entropy_at_298_K_J_per_mol_K": 361, "strongest_harmonic_infrared_bands_[cm⁻¹,km/mol]": [[512, 78], [614, 186], [780, 99], [1158, 111], [3022, 79]], "atoms_Å": "Al 0.000 0.000 0.000; Cl 0.482 1.061 1.725; Cl -1.432 -1.511 0.062; C 0.609 -0.229 -2.806; N 0.800 0.381 -1.505; H 1.531 -0.679 -3.186; H -0.137 -1.023 -2.738; H 0.252 0.491 -3.549; H 1.488 1.118 -1.518"}}, {"species": "C2H4", "name": "ethylene", "formula": "C2H4", "smiles": "C=C", "spin": "singlet"}], "run_times": ["search over shapes, conformers and spins, with the learned potential OrbMol-v2, 3 runs (6 to 15 atoms): 14 to 100 s each on 4 vCPUs (AMD EPYC).", "PBE0-D3(BJ) relaxations and vibrations, in the DFT code (15 atoms): 92 s on 8 vCPUs (AMD EPYC).", "single points in four functionals, with PBE0's charges and bond orders, in the DFT code, 2 runs (15 atoms): 61 to 90 s each on 8 vCPUs (AMD EPYC).", "PBE0-D3(BJ) relaxations and vibrations, in the DFT code, 2 runs (6 to 9 atoms): 10 to 88 s each on 4 vCPUs (AMD EPYC).", "single points in four functionals, with PBE0's charges and bond orders, in the DFT code, 2 runs (6 to 9 atoms): 17 to 67 s each on 4 vCPUs (AMD EPYC).", "CCSD(T) in a triple-zeta basis, and MP2 in a quadruple-zeta one, in the DFT code, 2 runs (15 atoms): 118 to 223 s each on 16 vCPUs (AMD EPYC, Intel Xeon).", "CCSD(T) in a triple-zeta basis, and MP2 in a quadruple-zeta one, in the DFT code (9 atoms): 37 s on 8 vCPUs (AMD EPYC).", "CCSD(T) in a triple-zeta basis, and MP2 in a quadruple-zeta one, in the DFT code (6 atoms): 5 s on 4 vCPUs (AMD EPYC).", "search for the saddle point, with the learned potential OrbMol-v2 (15 atoms): 202 s on 4 vCPUs (AMD EPYC).", "PBE0-D3(BJ) saddle search and vibrations, in the DFT code (15 atoms): 124 s on 8 vCPUs (AMD EPYC)."]}